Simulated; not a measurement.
{"formula": "Pd6Au2BP", "space_group": "R-3", "property": "Bader charges", "method": {"name": "r²SCAN, with Bader's analysis of the density", "program": "our DFT code", "known_error": "In our tests on over 100 crystals, our DFT code's and VASP's mean charges of an element differed by 0.01 e in the median, and by about 0.3 e at most, in perchlorates, where our DFT code's match a calculation with all the electrons."}, "notes": ["A Bader charge is not an oxidation state: in a salt it's usually smaller, and in an alloy it also counts how the atoms share the space.", "Our own script averages the atoms' charges, and gives any maximum of the density on a bond between two like atoms of a non-metal or metalloid to those atoms.", "Electrons between the atoms, as in an electride, count as an atom's unless the density has a maximum there.", "The values leave out spin–orbit coupling."], "values": {"mean_charges_e": {"Pd": 0.0, "Au": -0.15, "B": 0.27, "P": 0.05}, "mean_basin_volumes_Å3": {"Pd": 15.6, "Au": 19.3, "B": 6.1, "P": 12.8}}, "structure": {"cell": {"a": 6.503, "c": 12.381}, "sites": [["Pd", "18f", 0.0449, 0.2775, 0.0999], ["Au", "6c", 0, 0, 0.2941], ["B", "3a", 0, 0, 0], ["P", "3b", 0, 0, 0.5]], "relaxed_in": "r²SCAN", "starting_structure": "a calculated one from the Alexandria database"}, "ground_state": {"method": "r²SCAN", "program": "our DFT code", "energy_above_hull_meV_per_atom": 63, "magnetic_order": "none"}, "run_times": {"this_property": ["Our DFT code, r²SCAN single point with Bader charges (10 atoms, 640 k-points): 13 s on 16 vCPUs (AMD EPYC)."]}}